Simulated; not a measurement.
{"formula": "Cs2BaPa2O7", "space_group": "I4/mmm", "property": "refractive index and optical absorption", "method": {"name": "r²SCAN with spin–orbit coupling, by independent particles, with the shift that would give HSE06's gap without the coupling, and without excitons, local fields or phonons", "program": "dft", "known_error": "In our tests it missed 15 measured gaps of compounds of Tl, Pb or Bi by 0.4 eV on average, mostly too low, and eight refractive indices were 4% too high."}, "notes": ["Each transition is smeared by 0.1 eV, which limits how well an onset is placed.", "r²SCAN misplaces the f levels of Pa, so the transitions from or to them are unreliable.", "The remaining notes are on the crystal's structure and ground state.", "Few compounds of Pa have been made, so a missing competing phase is likelier than usual.", "Where empty 5f levels set the gap, that in r²SCAN can be far narrower than a hybrid functional's, and we haven't tested it against measurement.", "With spin–orbit coupling a gap in r²SCAN is usually too narrow, so it needn't be nearer the real one than the gap without."], "values": {"refractive_index_at_long_wavelengths": 1.89, "electronic_permittivity": 3.56, "refractive_index_at_589_nm": 1.92, "refractive_index_at_589_nm_by_polarisation": {"across c": 1.9, "along c": 1.95}, "birefringence_at_long_wavelengths": 0.047, "birefringence_at_589_nm": 0.048, "abbe_number": 40, "onset_of_direct_absorption_at_1_per_μm_eV": 5.04, "onset_above_band_gap_eV": 0.57, "onset_of_direct_absorption_at_10_per_μm_eV": 5.83, "direct_absorption_at_589_nm_per_μm": 0, "efficiency_of_an_ideal_solar_cell_0.5_μm_thick_by_direct_absorption_percent": 0.0}, "structure": {"cell": {"a": 4.439, "c": 23.931}, "sites": [["Cs", "4e", 0, 0, 0.1938], ["Ba", "2a", 0, 0, 0], ["Pa", "4e", 0, 0, 0.4076], ["O", "2b", 0, 0, 0.5], ["O", "4e", 0, 0, 0.3234], ["O", "8g", 0, 0.5, 0.0823]], "relaxed_in": "r²SCAN", "starting_structure": "a calculated one from the Alexandria database"}, "ground_state": {"method": "r²SCAN", "program": "dft", "energy_above_hull_meV_per_atom": 0, "magnetic_order": "none"}, "notes_on_the_results": {"notes": ["Every transition is moved up by 1.50 eV, which without the coupling would make the least direct gap 4.89 eV, as in HSE06. The coupling narrows r²SCAN's least direct gap by 0.40 eV, to 3.00 eV, which the shift makes 4.49 eV. It narrows r²SCAN's band gap by 0.42 eV, and the same change turns the 4.89 eV in HSE06 into 4.47 eV.", "Direct absorption that is under 1 per μm, but can still matter in a thick piece, begins at the least direct gap of 4.49 eV.", "Some polarisation reaches 1 per μm at 5.00 eV, and at 5.15 eV all of them do, a spread of 0.16 eV. By axis, it is first reached at 5.00 eV across c and 5.15 eV along c.", "Up to 11 eV, the mean ε₂, smoothed by 0.1 eV, has a peak of 4.9 at 10.0 eV.", "Without the coupling, by the same functional and shift, absorption would reach 1 per μm at 5.34 eV, which is 0.45 eV above its band gap of 4.89 eV; the spread between polarisations would be 0.08 eV; the index at 589 nm would be 1.92; the Abbe number would be 40.2; a film's efficiency would be 0.0%."]}, "run_times": {"this_property": ["r²SCAN single point (12 atoms, 49 k-points): 5 s on 4 vCPUs (Intel Xeon).", "HSE06 single point with band energies (12 atoms, 25 k-points, bands at 5 k-points): 46 s on 16 vCPUs (AMD EPYC).", "r²SCAN+SOC single point with band energies (12 atoms, 49 k-points, with a search for the band edges over many further k-points): 12 s on 16 vCPUs (AMD EPYC).", "r²SCAN+SOC single point with independent-particle optics (12 atoms, 64 k-points, 8,000-point k-mesh for the optics, 150 empty bands): 31 min on 32 vCPUs (AMD EPYC).", "r²SCAN single point with independent-particle optics (12 atoms, 64 k-points, 8,000-point k-mesh for the optics, 123 bands): 74 s on 16 vCPUs (AMD EPYC).", "r²SCAN single point with independent-particle optics (12 atoms, 100 k-points, 50-point k-mesh for the optics, 123 bands, k·p interpolation between the k-points): 38 s on 4 vCPUs (AMD EPYC).", "Together these used 17 vCPU-hours."]}}